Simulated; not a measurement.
{"material": "amorphous Ge₂₆Se₆₁S₁₃", "nominal_atomic_percent": {"Ge": 26.0, "S": 13.0, "Se": 61.0}, "how_its_cells_were_made": "A learned potential (a NEP) cooled 6 melts of about 100 atoms (starting temperature 1200 K) at 0.7 K/ps, under 0.3 GPa, and another, PET-MAD, annealed them. VASP, in r²SCAN+rVV10 without spin, then relaxed each glass's atoms and volume at 0 K. The melts were cooled under a load, which was chosen to bring six trial glasses near their measured densities. So fast a quench leaves more disorder than a real glass has, and the composition may really crystallise or unmix.", "cell": "Number 5 of 6. One cell's values scatter about the glass's.", "atoms_in_the_cell": {"Ge": 26, "S": 13, "Se": 61}, "structure": {"method": "A learned potential's quench, last relaxed in r²SCAN+rVV10 by our DFT code.", "cubic_cell_side_angstrom": 14.515, "positions_angstrom": {"Ge": [[2.77, 9.11, 6.82], [8.42, 3.7, 12.01], [1.9, 14.16, 10.82], [6.47, 3.3, 5.84], [4.67, 6.15, 9.06], [5.1, 10.31, 3.91], [10.36, 2.84, 10.07], [13.78, 7.45, 3.42], [13.68, 9.61, 6.39], [11.34, 6.6, 1.78], [0.01, 12.28, 12.03], [10.12, 6.38, 10.22], [10.28, 9.83, 6.55], [12.49, 0.78, 4.53], [11.63, 14.06, 10.85], [2.14, 5.1, 11.46], [7.63, 9.92, 13.53], [0.94, 2.23, 6.0], [7.91, 10.66, 5.1], [6.31, 8.27, 1.15], [5.27, 0.45, 6.62], [9.16, 12.83, 12.72], [3.88, 1.97, 3.79], [8.57, 5.42, 1.58], [1.25, 10.59, 3.59], [1.46, 3.81, 0.06]], "S": [[8.59, 11.2, 7.17], [12.07, 10.49, 7.67], [8.16, 2.39, 10.2], [13.04, 12.38, 10.35], [9.69, 0.23, 13.71], [10.61, 3.43, 12.23], [13.21, 7.6, 5.64], [4.97, 2.53, 7.29], [9.37, 8.24, 9.18], [9.84, 5.91, 3.34], [3.91, 0.02, 4.85], [1.39, 3.21, 12.39], [5.96, 2.78, 3.73]], "Se": [[2.91, 5.66, 7.55], [12.64, 3.27, 0.54], [11.86, 0.11, 13.19], [2.27, 3.55, 4.53], [2.8, 7.07, 5.63], [2.1, 11.8, 10.98], [9.47, 13.62, 4.14], [12.25, 8.76, 2.06], [11.09, 13.84, 5.84], [13.3, 5.08, 11.4], [13.57, 3.49, 6.66], [2.04, 1.87, 8.07], [4.19, 8.24, 10.11], [0.21, 0.17, 5.09], [9.53, 9.53, 12.18], [6.51, 12.22, 4.01], [10.95, 12.83, 2.51], [7.63, 0.12, 6.56], [10.66, 4.73, 8.61], [8.26, 9.59, 1.29], [12.05, 1.35, 9.34], [0.82, 6.09, 0.21], [0.72, 0.02, 8.77], [1.71, 10.75, 0.06], [3.97, 0.79, 10.93], [6.89, 5.8, 8.27], [11.91, 0.46, 2.22], [4.39, 9.55, 1.81], [0.87, 9.74, 8.04], [12.0, 7.01, 11.57], [0.12, 2.25, 1.22], [8.06, 5.99, 11.41], [7.01, 3.16, 13.85], [0.5, 14.48, 12.76], [4.23, 4.4, 10.57], [6.94, 12.16, 13.13], [9.97, 9.9, 4.2], [8.53, 3.07, 1.11], [12.18, 3.12, 4.79], [1.46, 8.36, 2.97], [4.71, 9.46, 8.17], [10.67, 11.12, 13.47], [5.3, 13.57, 10.06], [9.48, 13.19, 10.41], [9.95, 6.35, 14.39], [1.63, 12.22, 1.88], [6.53, 5.63, 5.94], [14.04, 10.69, 13.73], [4.44, 13.18, 7.93], [13.28, 5.22, 2.16], [3.74, 3.63, 0.77], [3.56, 1.4, 1.51], [3.11, 10.99, 5.24], [13.81, 11.25, 4.67], [8.56, 2.29, 6.29], [2.64, 6.65, 13.19], [5.86, 8.37, 13.32], [6.41, 8.78, 5.07], [9.59, 7.64, 7.05], [0.49, 5.62, 9.82], [6.3, 6.08, 1.99]]}}, "density": {"method": "The volume that VASP's r²SCAN+rVV10 gave after the learned potential's quench.", "known_error": "It was about 4% under the measured density in 32 chalcogenide glasses and films.", "g_per_cm3": 3.87}, "thermal_conductivity": {"method": "Calculated by the harmonic theory of Allen and Feldman, in r²SCAN+rVV10 without spin, by our plane-wave PAW DFT code. That relaxed the cell's atoms again at its volume, to 0.003 eV/Å, and found its force constants by perturbation theory, at 300 eV and Γ. They were interpolated to 4×4×4 wavevectors, with the long-ranged forces of the Born charges. A mode's diffusivity sums its couplings to the others by the heat flux, and we gave that sum's delta function a Gaussian's standard deviation of 0.44 meV, which is four spacings of the lower half of the modes. The modes have Bose–Einstein statistics, and the structure is frozen at every temperature. Anharmonicity, the long free paths of sound waves, any electrons' heat and a film's interfaces are left out.", "known_error": "It usually reads low, and it failed its check on changes. For about 35 chalcogenide glasses and films at room temperature, it gave a median of about 0.75 of the measured value, and 0.6 to 1.15 for eight in ten. Most bulk selenides read about 0.7, as did Ge₂Sb₂Te₅, the best-measured film, while one laboratory's films and two Te-rich glasses mostly read high. It followed the changes among bulk Ge–Ga–Se glasses, but among like tellurides it did worse than assuming none. Other temperatures are unchecked, and many such glasses soften or crystallise below 600 K.", "at_300_k_w_per_m_k": 0.126, "along_x_y_and_z_at_300_k_w_per_m_k": [0.149, 0.104, 0.127], "by_temperature_w_per_m_k": {"100 K": 0.113, "150 K": 0.12, "200 K": 0.124, "250 K": 0.125, "300 K": 0.126, "400 K": 0.127, "500 K": 0.128, "600 K": 0.128}}, "dielectric_response": {"method": "Perturbation theory in r²SCAN+rVV10 by our DFT code, on one shifted k-point, with the ions' part from the harmonic modes at Γ. One soft mode can dominate that part in a cell.", "known_error": "These weren't checked against measurements, and defect levels in a quenched cell's gap can inflate them. In 99 chalcogenide cells the electronic constant was a median 6% above that of a method in VASP, and the static one 9%.", "electronic_dielectric_constant": 5.77, "static_dielectric_constant": 8.02, "mean_born_charges_e": {"Ge": 2.28, "S": -1.41, "Se": -0.67}}, "run_times": ["r²SCAN+rVV10 relaxation, perturbation theory with a field and Allen–Feldman sums in our DFT code (100 atoms): 897 s on 16 vCPUs (AMD EPYC)."]}